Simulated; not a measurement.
{"formula": "LiSn3I8", "space_group": "R-3m", "property": "plasma frequency and Fermi velocity", "method": {"name": "r²SCAN+rVV10", "program": "The DFT code and BoltzTraP2 26.3.1", "known_error": "In our tests on 28 metals, its plasma frequencies missed the measured ones by 13% in the median and were mostly too high, most of all in the magnets Fe and FeSn, at 1.7 and 2.6 times the measured."}, "notes": ["BoltzTraP2 interpolated the bands from 6992 irreducible k-points. The sums over the Fermi surface are at 300 K, without spin–orbit coupling. The plasma frequency is Drude's, unscreened. All electrons are taken to have one mean free path λ, which isn't calculated. Correlations that make electrons heavier are left out."], "caution": "The crystal's structure or ground state is in some doubt; see the notes after the results.", "structure": {"cell": {"a": 8.653, "c": 20.914}, "sites": [["Li", "3a", 0, 0, 0], ["Sn", "9e", 0.5, 0, 0], ["I", "6c", 0, 0, 0.2415], ["I", "18h", 0.1614, 0.8386, 0.0855]], "relaxed_in": "r²SCAN+rVV10", "starting_structure": "a calculated one from the Alexandria database"}, "values": {"plasma_frequency_eV": 1.23, "rms_fermi_velocity_1e5_m_per_s": 1.6, "resistivity_times_mean_free_path_1e-16_ohm_m2": 58.4, "lowest_plasma_frequency_eV": 1.17, "highest_plasma_frequency_eV": 1.33, "resistivity_times_mean_free_path_along_best_axis_1e-16_ohm_m2": 57.5, "resistivity_times_mean_free_path_along_worst_axis_1e-16_ohm_m2": 58.9}, "ground_state": {"method": "r²SCAN+rVV10", "program": "dft", "energy_above_hull_meV_per_atom": 21, "magnetic_order": "none"}, "notes_on_the_results": {"notes": ["The plasma frequency is 1.17 eV in the ab plane and 1.33 along c, with a root mean square of 1.23. On their own k-mesh, these sums have 0.85 states per eV and atom at the Fermi level.", "The resistivity times λ is 58.9 × 10⁻¹⁶ Ω m² in the ab plane and 57.5 along c, with a harmonic mean of 58.4.", "The remaining notes are on the crystal's structure and ground state.", "The crystal's relaxation began in space group C2/m with 12 atoms in the primitive cell, and ended within 0.03 Å of the higher symmetry of space group R-3m.", "The ground state's Fermi level lies about 0.2 eV below a gap of about 2.2 eV, with 1 hole between them for every 12 atoms.", "In our runs, under 1% of the halogen-rich crystals that began from a measured structure were metals without moments. So the real crystal may distort, split its valences or take moments, and have a gap, though HSE06 seldom opened one in such a metal's own structure."]}, "run_times": {"this_property": ["r²SCAN+rVV10 single point with band energies, 16 runs (12 atoms, 120 k-points): from 24 s (bands at 57 k-points) to 2.9 min (bands at 1,398 k-points) on 16 vCPUs, summing to 24 min.", "BoltzTraP2, band interpolation and Boltzmann transport, 5 runs (12 atoms, 3 bands): from 2 s (150 irreducible k-points) to 32 s (2,431 irreducible k-points) on 4 vCPUs (AMD EPYC), summing to 42 s.", "BoltzTraP2, band interpolation and Boltzmann transport (12 atoms, 3 bands, 6,992 irreducible k-points): 2.1 min on 32 vCPUs (AMD EPYC).", "Together these used 7.5 vCPU-hours."]}}